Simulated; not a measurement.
{"formula": "Ni6Si2B", "space_group": "P-62m", "property": "shifts of the vibrations at Γ with pressure", "method": {"name": "harmonic modes at Γ, from force constants by perturbation theory in r²SCAN, in cells with 2% less and more volume, with the shape and atoms relaxed", "program": "The DFT code, with our own scripts for the modes and their slopes", "known_error": "In our only test on a metal, Sb, the slope was nearly twice the measured one, while in 14 insulators without moments, half of 62 measured slopes, all under 10 cm⁻¹ per GPa, were met within 0.4."}, "notes": ["A Grüneisen parameter is −d ln ν/d ln V, and a slope is that times the frequency over the bulk modulus, both at zero pressure and 0 K.", "In our tests, two codes' Grüneisen parameters differed by up to 0.15 for lines above 170 cm⁻¹, and mostly by up to 0.4 for those from 90 to 150, and none under 90 was compared. For a line near 90 cm⁻¹ that pressure softens fast, they were −5.9 and −4.4.", "In our tests on 20 non-magnetic metals in r²SCAN, 1.5 times the k-points along each axis changed the highest line's Grüneisen parameter by 3% or less in 18, and by 10 and 14% in the other two.", "The k-points can move a metal's low modes far: in our tests a denser mesh raised one by half in one metal, and made a large imaginary one real in another."], "caution": "Some of these results are doubtful; see the notes after them.", "values": {"highest_mode_slope_cm-1_per_GPa": 3.9, "highest_mode_gruneisen_parameter": 1.54, "least_gruneisen_parameter_of_modes_from_50_cm-1": 0.97, "modes": [{"frequency_cm-1": 160, "symmetry": "A2′", "allowed_in": "neither Raman nor infrared", "gruneisen_parameter": 2.4, "slope_cm-1_per_GPa": 1.7, "kinetic_energy_and_motion": "Ni 100%"}, {"frequency_cm-1": 162, "symmetry": "E′", "allowed_in": "Raman and infrared", "gruneisen_parameter": 2.0, "slope_cm-1_per_GPa": 1.4, "kinetic_energy_and_motion": "Ni 90%"}, {"frequency_cm-1": 183, "symmetry": "E″", "allowed_in": "Raman", "gruneisen_parameter": 2.04, "slope_cm-1_per_GPa": 1.6, "kinetic_energy_and_motion": "Ni 100%"}, {"frequency_cm-1": 185, "symmetry": "A1′", "allowed_in": "Raman", "gruneisen_parameter": 1.61, "slope_cm-1_per_GPa": 1.3, "kinetic_energy_and_motion": "Ni 100%"}, {"frequency_cm-1": 192, "symmetry": "E′", "allowed_in": "Raman and infrared", "gruneisen_parameter": 1.62, "slope_cm-1_per_GPa": 1.4, "kinetic_energy_and_motion": "Ni 92%"}, {"frequency_cm-1": 208, "symmetry": "A2″", "allowed_in": "infrared", "gruneisen_parameter": 0.97, "slope_cm-1_per_GPa": 0.9, "kinetic_energy_and_motion": "Ni 68%, Si 30%"}, {"frequency_cm-1": 208, "symmetry": "E″", "allowed_in": "Raman", "gruneisen_parameter": 1.74, "slope_cm-1_per_GPa": 1.6, "kinetic_energy_and_motion": "Ni 100%"}, {"frequency_cm-1": 264, "symmetry": "A1″", "allowed_in": "neither Raman nor infrared", "gruneisen_parameter": 1.6, "slope_cm-1_per_GPa": 1.8, "kinetic_energy_and_motion": "Si 100%"}, {"frequency_cm-1": 278, "symmetry": "A2′", "allowed_in": "neither Raman nor infrared", "gruneisen_parameter": 2.07, "slope_cm-1_per_GPa": 2.5, "kinetic_energy_and_motion": "Ni 100%"}, {"frequency_cm-1": 286, "symmetry": "E′", "allowed_in": "Raman and infrared", "gruneisen_parameter": 1.88, "slope_cm-1_per_GPa": 2.3, "kinetic_energy_and_motion": "Ni 98%"}, {"frequency_cm-1": 286, "symmetry": "A2″", "allowed_in": "infrared", "gruneisen_parameter": 2.06, "slope_cm-1_per_GPa": 2.6, "kinetic_energy_and_motion": "Si 57%, Ni 43%"}, {"frequency_cm-1": 288, "symmetry": "A1′", "allowed_in": "Raman", "gruneisen_parameter": 1.55, "slope_cm-1_per_GPa": 1.9, "kinetic_energy_and_motion": "Ni 100%"}, {"frequency_cm-1": 386, "symmetry": "E′", "allowed_in": "Raman and infrared", "gruneisen_parameter": 2.01, "slope_cm-1_per_GPa": 3.4, "kinetic_energy_and_motion": "Si 79%, Ni 21%"}, {"frequency_cm-1": 403, "symmetry": "E′", "allowed_in": "Raman and infrared", "gruneisen_parameter": 1.73, "slope_cm-1_per_GPa": 3.0, "kinetic_energy_and_motion": "Si 91%"}, {"frequency_cm-1": 458, "symmetry": "E′", "allowed_in": "Raman and infrared", "gruneisen_parameter": 2.03, "slope_cm-1_per_GPa": 4.0, "kinetic_energy_and_motion": "B 92%; stretches Ni–B"}, {"frequency_cm-1": 583, "symmetry": "A2″", "allowed_in": "infrared", "gruneisen_parameter": 1.54, "slope_cm-1_per_GPa": 3.9, "kinetic_energy_and_motion": "B 95%; stretches Ni–B"}], "bulk_modulus_GPa": 231, "percent_change_of_axes_for_1_percent_of_volume": {"a": 0.2, "c": 0.59}}, "structure": {"cell": {"a": 6.071, "c": 2.819}, "sites": [["Ni", "3f", 0.245, 0, 0], ["Ni", "3g", 0.6106, 0, 0.5], ["Si", "2c", "1/3", "2/3", 0], ["B", "1b", 0, 0, 0.5]], "relaxed_in": "r²SCAN", "starting_structure": "a measured one from the Crystallography Open Database"}, "ground_state": {"method": "r²SCAN", "program": "dft", "energy_above_hull_meV_per_atom": 0, "magnetic_order": "none"}, "notes_on_the_results": {"notes": ["If it's really a metal, free electrons largely hide the infrared lines.", "Its harmonic spectrum, by frozen waves, has a mode of 14i cm⁻¹ at L, so the crystal may distort at 0 K, and all of this is for the undistorted structure."]}, "run_times": {"this_property": ["r²SCAN relaxation in a fixed cell, 5 runs (9 atoms, 1,152 k-points): from 5 s (1 step) to 21 s (3 steps) on 16 vCPUs, summing to 56 s.", "r²SCAN DFPT Γ-point phonons with their ground state, 3 runs (9 atoms, 1,152 k-points): 20 to 26 min each on 16 vCPUs (Intel Xeon), summing to 66 min.", "Together these used 18 vCPU-hours."]}}